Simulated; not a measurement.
{"formula": "CdH2SBr2", "space_group": "Cmc2_1", "property": "effective masses", "method": {"name": "r²SCAN+rVV10 without spin–orbit coupling or phonons, as the bare bands' conductivity masses, averaged over each edge's carriers at 300 K", "program": "The DFT code and BoltzTraP2 26.3.1", "known_error": "In our tests against HSE06 with spin–orbit coupling, r²SCAN's mean masses were 8% off for the electrons of 12 semiconductors and 13% off for the holes of nine, which were mostly too light."}, "notes": ["A carrier's mass is the harmonic mean over directions.", "The distance to the next band is the least at one k-point, among the states within 0.1 eV of the edge.", "Coordinates of k are in the reciprocal axes of the conventional cell.", "The remaining notes are on the crystal's structure and ground state.", "The gap in r²SCAN+rVV10 is typically 20 to 30% too narrow, by our tests."], "structure": {"cell": {"a": 10.815, "b": 7.266, "c": 6.534}, "sites": [["Cd", "4a", 0, 0.1032, 0], ["H", "8b", 0.0909, 0.321, 0.3744], ["S", "4a", 0, 0.3856, 0.2505], ["Br", "8b", 0.1671, 0.1279, 0.6931]], "relaxed_in": "r²SCAN+rVV10", "starting_structure": "a calculated one from the Alexandria database"}, "values": {"electron_mass_mₑ": 0.38, "electron_masses_by_direction_mₑ": {"along c": 0.34, "along b": 0.38, "along a": 0.43}, "electron_density_of_states_mass_mₑ": 0.37, "effective_density_of_conduction_states_at_300_K_per_cm3": 5.7e+18, "conduction_bottom_at": "Γ", "distance_to_the_next_conduction_band_eV": 0.74, "hole_mass_mₑ": 2.9, "hole_masses_by_direction_mₑ": {"along a": 1.6, "along c": 3.2, "along b": 8.6}, "hole_density_of_states_mass_mₑ": 3.5, "effective_density_of_valence_states_at_300_K_per_cm3": 1.7e+20, "valence_top_at": "zone-boundary point k = (1, 0, 0)", "distance_to_the_next_valence_band_eV": 0.05}, "ground_state": {"method": "r²SCAN+rVV10", "program": "dft", "energy_above_hull_meV_per_atom": 39, "magnetic_order": "none"}, "run_times": {"this_property": ["r²SCAN+rVV10 single point with band energies, 6 runs (12 atoms, 48 k-points): from 7 s (bands at 45 k-points) to 29 s (bands at 320 k-points) on 16 vCPUs (Intel Xeon), summing to 1.8 min.", "BoltzTraP2, band interpolation and Boltzmann transport (12 atoms, 7 bands, 506 irreducible k-points): 15 s on 4 vCPUs (AMD EPYC).", "Together these used 30 vCPU-minutes."]}}